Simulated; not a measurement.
{"formula": "KFeNpN3", "space_group": "P-1", "property": "refractive index and optical absorption", "method": {"name": "r²SCAN by independent particles, moved to HSE06's gap, without excitons, local fields, phonons or spin–orbit coupling", "program": "dft", "known_error": "We have no test on magnets, and in our tests on 54 other crystals with direct gaps over 1.2 eV, it missed the refractive index measured below the gap by 3% on average."}, "notes": ["Spin–orbit coupling, which is left out, splits a partly filled f shell, and may change the gap and this spectrum markedly.", "HSE06 can open a false gap in a magnetic chalcogenide, pnictide or intermetallic compound of V, Cr, Fe, Co or Ni that is really a metal, or make a real gap far too wide: in one of our tests three times the measured one.", "The onsets share the error of HSE06's gap. We have no test on such magnets, and in our tests on four magnetic dioxides of actinides HSE06 missed the measured gap by 0.3 eV on average.", "The remaining notes are on the crystal's structure and ground state.", "A partly filled 5f shell has several states in r²SCAN, and a calculation can end in one that is up to 0.1 eV per atom above the lowest, with another gap and another ranking of the magnetic orders. An order of the 5f electrons can distort a crystal far more here than it really does: in our tests it strained a cubic one by 3.5%.", "The ground state's moments on neptunium are the spins alone, without the orbital moments that spin–orbit coupling brings. The real moments on neptunium, and their order, may be quite different, or they may vanish.", "r²SCAN puts the filled 5f levels of neptunium too high and the empty ones too low, so the real gap may be much wider than r²SCAN's.", "The ground state's two gaps alone don't show whether spin–orbit coupling has inverted the bands.", "r²SCAN can choose the wrong magnetic order, or give one to a crystal that really has none."], "caution": "Some of these results are doubtful; see the notes after them.", "values": {"refractive_index_at_long_wavelengths": 2.86, "electronic_permittivity": 8.51, "refractive_index_at_589_nm": 3.4, "refractive_index_at_589_nm_by_polarisation": {"at 33° from c": 2.18, "at 42° from a": 3.69, "at 48° from a": 4.29}, "birefringence_at_long_wavelengths": 1.242, "birefringence_at_589_nm": 2.112, "abbe_number": null, "onset_of_direct_absorption_at_1_per_μm_eV": 0.98, "onset_above_band_gap_eV": 0.0, "onset_of_direct_absorption_at_10_per_μm_eV": 1.82, "direct_absorption_at_589_nm_per_μm": 13, "efficiency_of_an_ideal_solar_cell_0.5_μm_thick_by_direct_absorption_percent": 31.1}, "structure": {"cell": {"a": 3.476, "b": 7.775, "c": 8.01, "alpha": 75.96, "beta": 89.6, "gamma": 86.82}, "sites": [["K", "2i", 0.2309, 0.1954, 0.2842], ["Fe", "2i", 0.2402, 0.0771, 0.901], ["Np", "2i", 0.2653, 0.6559, 0.3396], ["N", "2i", 0.1915, 0.165, 0.6604], ["N", "2i", 0.2731, 0.8447, 0.0466], ["N", "2i", 0.2915, 0.5253, 0.6384]], "relaxed_in": "r²SCAN", "starting_structure": "a calculated one from the Alexandria database"}, "ground_state": {"method": "r²SCAN", "program": "dft", "energy_above_hull_meV_per_atom": null, "magnetic_order": "antiferromagnetic"}, "notes_on_the_results": {"notes": ["Every transition is moved up by 0.74 eV, which makes the least direct gap 0.98 eV, as in HSE06. That is also its band gap.", "The transition across r²SCAN's least direct gap is weak: its Kane energy 2|p|²/m is 0.04 eV, as a mean over polarisations. No transition at that point up to 3.0 eV higher has a mean Kane energy of 1 eV.", "Some polarisation reaches 1 per μm at 0.98 eV, and at 2.07 eV all of them do, a spread of 1.10 eV. The first polarisation lies at 52° from a and the last at 34° from b, 89° apart.", "Up to 8 eV, the mean ε₂, smoothed by 0.1 eV, has peaks of 3.3 at 1.2 eV, 7.0 at 2.7 eV, 5.5 at 3.6 eV and 5.6 at 4.8 eV.", "Light of 589 nm lies above the direct gap, so the index there is the real part of a complex one, which we haven't tested and which can change fast with the wavelength. The mean index doesn't rise from 656 nm to 486, where it is 2.92 and 2.80, so it has no Abbe number.", "The mean indices, the absorption, its onsets and the efficiency are from n and k averaged over the three principal polarisations, whose permittivities are the eigenvalues of the complex tensor. The electronic permittivity is the mean of those eigenvalues in the static limit, and so needn't be the mean index squared. At 589 nm the three polarisations have indices of 2.19, 3.74 and 4.26, and coefficients 4πk/λ of 2.1, 9.8 and 28 per μm. The principal polarisations aren't all linear here, so their indices differ from those of linear ones, which give the birefringence. The onsets that are given for single polarisations are for linear ones, which needn't be these. Where the polarisations differ much, a real film or powder can be far from their mean, depending on its grains' size and orientation.", "Sunlight (AM1.5G) offers 49.6 mA/cm² above the band gap of 0.98 eV, of which a film 500 nm thick on a mirror, with no reflection at its front, absorbs 49.2. With only the radiative loss of a perfect absorber with that gap, a film's efficiency would be 31.1%. That is as uncertain as the absorption near the edge.", "The shift exceeds the gap that it corrects, so the strength of the absorption near the edge is uncertain. Where that absorption is strong, the index is uncertain too, even at long wavelengths. In a magnet one shift for all transitions is crude, and those within an ion's own shell, which colour many such crystals, are missing. With Np, spin–orbit coupling could lower the edge by anything from almost nothing to about 1.2 eV, and no value from this spectrum is corrected for that. If p, d or f levels of Np form a band edge, spin–orbit coupling mixes them, which can brighten a weak or forbidden transition, though not one that parity forbids, and can shrink the spread between polarisations. r²SCAN misplaces the f levels of Np, so the transitions from or to them are unreliable.", "The remaining notes are on the crystal's structure and ground state.", "The crystal's relaxation began in space group P2_1/m with 12 atoms in the primitive cell, and didn't keep that symmetry."]}, "run_times": {"this_property": ["HSE06 single point with band energies, 3 runs (24 atoms, 18 k-points, spin-polarised): from 25 min to 26 min (both of those: bands at 9 k-points) on 16 vCPUs (Intel Xeon), summing to 76 min.", "PBEsol+U single point, 2 runs (24 atoms, 8 k-points, spin-polarised): 33 s to 12 min each on 4 vCPUs (Intel Xeon).", "PBEsol+U search for the lowest filling of the orbitals (24 atoms, 8 k-points, spin-polarised, light settings): 16 min on 4 vCPUs (Intel Xeon).", "r²SCAN single point with independent-particle optics, 2 runs (24 atoms, 96 k-points, spin-polarised): 2.4 min (1 k-point for the optics, 97 empty bands) and 57 min (152 empty bands, k·p interpolation between the k-points) on 16 vCPUs (Intel Xeon).", "Together these used 38 vCPU-hours."]}}